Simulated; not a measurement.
{"formula": "SrMoO4", "space_group": "I4_1/a", "property": "relaxed structure and ground state", "method": {"name": "PBEsol", "program": "dft", "in_general": "The crystal is relaxed with density functional theory in a plane-wave PAW code, using PBEsol, a GGA functional, with spin. DFT starts from a learned potential's guess (PET-MAD or PET-OMat) where that lies near the starting structure, and from the starting structure too where the guess goes far. A few collinear magnetic orders are tried wherever a moment survives, and the relaxation keeps the starting symmetry unless such an order lowers it. All this is at 0 K, for perfectly ordered crystals, without zero-point energy, spin–orbit coupling, a Hubbard U or long-range dispersion forces."}, "structure": {"origin_choice": 2, "cell": {"a": 5.382, "c": 11.903}, "sites": [["Sr", "4a", 0, 0.25, 0.125], ["Mo", "4b", 0, 0.25, 0.625], ["O", "16f", 0.1397, 0.0128, 0.7072]], "relaxed_in": "PBEsol", "starting_structure": "a measured one from the Crystallography Open Database", "before_relaxation": {"space_group": "I4_1/a", "origin_choice": 2, "cell": {"a": 5.395, "c": 12.026}, "sites": [["Sr", "4a", 0, 0.25, 0.125], ["Mo", "4b", 0, 0.25, 0.625], ["O", "16f", 0.1354, 0.0127, 0.7067]]}}, "values": {"volume_Å3_per_atom": 14.36, "density_g_per_cm3": 4.77, "formation_energy_eV_per_atom": -2.606, "band_gap_eV": 3.72, "least_direct_gap_eV": 3.72, "magnetic_order": "none"}, "measured": ["Measured at an unlisted temperature: a = 5.395 Å and c = 12.026 Å (Bernuy-Lopez et al., Chemistry of Materials, 2007; COD 4001303). The relaxed volume is 1.5% smaller. In the measured cell, the relaxed fractional coordinates put every atom within 0.03 Å of its measured place."], "notes_on_the_results": {"notes": ["Relaxed SrMoO₄: space group I4_1/a, 12 atoms in the primitive cell, 14.36 Å³ per atom, 4.77 g/cm³", "Neighbours: Sr has 8 O (4 at 2.56 and 4 at 2.59 Å) [SrO₈ triangular dodecahedron]. Mo has 4 O at 1.78 Å [MoO₄ tetrahedron]. O has 1 Mo at 1.78 Å and 2 Sr at 2.56 and 2.59 Å. The shortest Sr–Mo distance is 3.81 Å.", "Formation energy: −2.606 eV per atom, from fcc Sr (space group Fm-3m), bcc Mo (space group Im-3m) and O₂ molecules.", "Magnetism: no moments survive from a start with parallel spins.", "Band gap (PBEsol): 3.72 eV, direct, at Γ."]}, "run_times": {"this_calculation": ["PBEsol single point, 2 runs (12 atoms): 3 s (245 k-points) and 6 s (75 k-points, spin-polarised) on 4 vCPUs (Intel Xeon).", "PBEsol relaxation (12 atoms, 75 k-points, 6 steps): 28 s on 4 vCPUs (Intel Xeon).", "PBEsol single point with band energies, 2 runs (12 atoms, 75 k-points): 2 s (bands at 3 k-points) and 12 s (bands at 49 k-points) on 4 vCPUs (Intel Xeon).", "Together these used 3.4 vCPU-minutes."]}}